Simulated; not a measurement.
{"formula": "MgZn2Ti3O8", "space_group": "C2/m", "property": "magnetic ground state among collinear orders", "method": {"name": "r²SCAN+U (U = 1.4 eV on Ti)", "program": "dft", "known_error": "On oxides and halides with a U in our tests, it told rightly whether a magnet has a net moment or is an antiferromagnet in 158 of 184, missed measured ordered moments by 0.3 μB on average, and gave an order to 10 of 11 that really have none. Its competing phases and elements may have used one too. Put on one zero, their energies agreed within 0.13 meV per atom in nine of ten, but about one magnetic run in fifty ended in another state."}, "notes": ["The moments are spins alone, and a site's is that within a sphere whose radius is about 0.4 of its atom's shortest bond.", "A label such as Ti2 counts that element's sites, in the structure's order.", "A U can give moments to a compound with one d electron that really has none, as it does the metal SrVO₃, and VO₂, whose ions really pair.", "With a U, an order of the d orbitals can distort a crystal far more than it really does."], "caution": "Some of these results are doubtful; see the notes after them.", "values": {"magnetic_order": "antiferromagnetic", "kind_of_order_is_decided_in_this_method": true, "net_moment_μB_per_formula_unit": 0.0, "site_moments_μB": {"Ti2": [0.61, -0.61]}, "list_of_orders": [{"order": "the ground state's order (spins opposed in none of the Ti2–Ti2 pairs at 3.00 Å, all at 5.17 Å and all at 5.22 Å)", "energy_meV_per_magnetic_atom": -10.8}, {"order": "spins opposed in none of the Ti2–Ti2 pairs at 3.00 Å, all at 5.17 Å and none at 5.22 Å", "energy_meV_per_magnetic_atom": -6.7}, {"order": "spins opposed in all of the Ti2–Ti2 pairs at 3.00 Å, none at 5.17 Å and none at 5.22 Å", "energy_meV_per_magnetic_atom": -5.5}, {"order": "spins opposed in none of the Ti2–Ti2 pairs at 3.00 Å, none at 5.17 Å and all at 5.22 Å", "energy_meV_per_magnetic_atom": -3.6}, {"order": "parallel spins", "energy_meV_per_magnetic_atom": 0}]}, "structure": {"cell": {"a": 10.315, "b": 6.004, "c": 5.97, "beta": 124.6}, "sites": [["Mg", "2a", 0, 0, 0], ["Zn", "4i", 0.3775, 0, 0.1325], ["Ti", "2c", 0, 0, 0.5], ["Ti", "4f", 0.25, 0.25, 0.5], ["O", "4i", 0.2374, 0, 0.7284], ["O", "4i", 0.2444, 0, 0.2756], ["O", "8j", 0.0066, 0.2275, 0.2668]], "relaxed_in": "r²SCAN+U (U = 1.4 eV on Ti)", "starting_structure": "a calculated one from the Materials Project"}, "ground_state": {"method": "r²SCAN+U", "program": "dft", "energy_above_hull_meV_per_atom": 32}, "notes_on_the_results": {"notes": ["By their coarse meshes of k-points, the list's energies can be several meV off.", "The crystal's relaxation began in space group R-3m with 14 atoms in the primitive cell, and didn't keep that symmetry.", "Learned potentials relaxed some other structures of this formula and put them higher, and DFT didn't calculate them, so one may still be lower.", "Spins are parallel out to 3.00 Å, and opposed in all of the Ti2–Ti2 pairs at 5.16 Å and in all at 5.22 Å. The spins form alternating (100) layers, 4.2 Å apart.", "This is the lowest state found from ten collinear starts. The list's distances and energies, per magnetic atom, are from rougher runs with fewer k-points, on the structure relaxed from parallel spins. With the two compared states relaxed and with the full k-points, this state lies 10.9 meV per magnetic atom below parallel spins. The list leaves out further states, from −2.0 up. The atoms that count as magnetic here are 2/3 of the Ti.", "The electrons with a U may settle in several states, and this is the lowest that a search found in this cell. The orbitals with a U have less symmetry than the starting structure, and the atoms were free to follow. A run that starts from free atoms' orbitals, with high parallel spins, ends instead in a metal. That lies 4 meV per atom above the lowest state that a search of the orbitals finds, with both on a starting guess that a learned potential had relaxed and DFT hadn't."]}}